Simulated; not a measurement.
{"formula": "Rb3Sb2Br9", "space_group": "P-3m1", "property": "effective masses", "method": {"name": "r²SCAN+rVV10 without spin–orbit coupling or phonons, as the bare bands' conductivity masses, averaged over each edge's carriers at 300 K", "program": "The DFT code and BoltzTraP2 26.3.1", "known_error": "In our tests against HSE06 with spin–orbit coupling, r²SCAN's mean masses were 8% off for the electrons of 12 semiconductors and 13% off for the holes of nine, which were mostly too light."}, "notes": ["A carrier's mass is the harmonic mean over directions.", "The distance to the next band is the least at one k-point, among the states within 0.1 eV of the edge.", "Spin–orbit coupling on its heavy atoms can change the masses markedly.", "The remaining notes are on the crystal's structure and ground state.", "A real form can lie above another if it is made at high pressure or temperature. DFT can also misrank two forms, as r²SCAN puts rutile above anatase, and hcp Co above bcc.", "The gap of a halide in r²SCAN+rVV10 is typically 25 to 35% too narrow, by our tests.", "With spin–orbit coupling a gap in r²SCAN+rVV10 is usually too narrow, so it needn't be nearer the real one than the gap without."], "caution": "Some of these results are doubtful; see the notes after them.", "values": {"electron_mass_mₑ": 0.41, "electron_masses_by_direction_mₑ": {"in the ab plane": 0.41, "along c": 0.4}, "electron_density_of_states_mass_mₑ": 0.85, "effective_density_of_conduction_states_at_300_K_per_cm3": 2e+19, "conduction_bottom_at": "Γ", "distance_to_the_next_conduction_band_eV": 0.26, "hole_mass_mₑ": 0.85, "hole_masses_by_direction_mₑ": {"in the ab plane": 2.1, "along c": 0.39}, "hole_density_of_states_mass_mₑ": 2.0, "effective_density_of_valence_states_at_300_K_per_cm3": 7.1e+19, "valence_top_at": "Γ", "distance_to_the_next_valence_band_eV": 1.32}, "structure": {"cell": {"a": 7.736, "c": 9.597}, "sites": [["Rb", "1a", 0, 0, 0], ["Rb", "2d", "1/3", "2/3", 0.3329], ["Sb", "2d", "1/3", "2/3", 0.8072], ["Br", "3e", 0.5, 0, 0], ["Br", "6i", 0.1658, 0.8342, 0.6582]], "relaxed_in": "r²SCAN+rVV10", "starting_structure": "a calculated one from the Materials Project"}, "ground_state": {"method": "r²SCAN+rVV10", "program": "dft", "energy_above_hull_meV_per_atom": 14, "magnetic_order": "none"}, "notes_on_the_results": {"notes": ["With spin–orbit coupling the conduction bottom is at A, so the electrons' masses may differ from these.", "The remaining notes are on the crystal's structure and ground state.", "The crystal lies 14 meV per atom above another structure of this formula, one from the Materials Project in space group P2_1/c."]}, "run_times": {"this_property": ["r²SCAN+rVV10 single point with band energies, 5 runs (14 atoms, 18 k-points): from 8 s (bands at 20 k-points) to 30 s (bands at 320 k-points) on 16 vCPUs (AMD EPYC), summing to 99 s.", "r²SCAN+rVV10 single point with band energies (14 atoms, 18 k-points, bands at 1 k-point): 10 s on 4 vCPUs (AMD EPYC).", "BoltzTraP2, band interpolation and Boltzmann transport (14 atoms, 4 bands, 344 irreducible k-points): 3 s on 4 vCPUs (Intel Xeon).", "Together these used 27 vCPU-minutes."]}}